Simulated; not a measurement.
{"formula": "NaNpPo2", "space_group": "R-3m", "property": "Mössbauer parameters", "of": {"nucleus": "237Np"}, "method": {"name": "r²SCAN+rVV10", "program": "dft", "known_error": "In our tests its isomer shifts missed 6 measured ones by 6 mm/s on average, of a range of 92."}, "notes": ["The parameters are for atoms at rest. They are calculated with harder PAW data than usual. Velocities are for the γ ray of 59.54 keV. The coupling is eQVzz, for the ground level's tabulated quadrupole moment Q of +3886 mb (Stone, IAEA, INDC(NDS)-0833, 2021).", "The isomer shift is against NpAl₂, from the density at the nucleus by a straight line that is fitted to the measured shifts of 6 sites. So few sites, of which only one is in a metal, make the known error itself unsure. The one of Np(VI) was missed by 16 mm/s when it was left out of the fit. We haven't compared this nucleus's calculated couplings with measured ones.", "Spin–orbit coupling is left out, which can move the gradients at and beside Np and Po. In our tests it moved some heavy elements' by next to nothing, and Bi's in Bi₂Se₃ by over half.", "The gradients are those of the magnetic state, whose order, uneven filling of the orbitals or slight distortion can give a site a gradient or an asymmetry that the structure's symmetry forbids.", "The remaining notes are on the crystal's structure and ground state.", "Three compounds that might be among its lowest competing phases, Np₅Po₃ (structure by analogy, space group P6_3/mcm, with 16 atoms in its primitive cell), Np₃Po₄ (structure by analogy, space group I-43d, with 14 atoms in its primitive cell) and Np₂Po₃ (structure by analogy, space group I-42d, with 40 atoms in its primitive cell), went uncalculated, so the energy above the hull may be too low.", "Nearly all the compounds of Po from which the hull is built are copies of like elements' compounds, so a missing competing phase is likelier than usual.", "A partly filled 5f shell has several states in r²SCAN, and a calculation can end in one that is up to 0.1 eV per atom above the lowest, with another gap and another ranking of the magnetic orders.", "The ground state's moments on neptunium are the spins alone, without the orbital moments that spin–orbit coupling brings. The real moments on neptunium, and their order, may be quite different, or they may vanish.", "The ground state leaves out spin–orbit coupling, which may narrow or close its gap.", "Without spin–orbit coupling, the gap in r²SCAN+rVV10 of a compound of Pb, Bi or Po can be far wider than the real one, as it is in PbTe and Bi₂Te₃.", "r²SCAN+rVV10 can choose the wrong magnetic order, or give one to a crystal that really has none."], "caution": "The crystal's structure or ground state is in some doubt; see the notes after the results.", "structure": {"cell": {"a": 4.631, "c": 22.58}, "sites": [["Na", "3a", 0, 0, 0], ["Np", "3b", 0, 0, 0.5], ["Po", "6c", 0, 0, 0.2479]], "relaxed_in": "r²SCAN+rVV10", "starting_structure": "a guess, made by putting other elements into another crystal's structure, with its cell estimated from like compounds, by learned potentials and a fit to DFT's volumes"}, "values": {"sites": {"Np": {"isomer_shift_mm_per_s": 25, "quadrupole_coupling_mm_per_s": null}}}, "ground_state": {"method": "r²SCAN+rVV10", "program": "dft", "energy_above_hull_meV_per_atom": 0, "magnetic_order": "ferromagnetic", "kind_of_order_is_decided_in_this_method": false}, "notes_on_the_results": {"notes": ["At Np the calculation gives a quadrupole coupling eQVzz of −7.33 mm/s, from Vzz = −3.75 along c and η = 0, with Vzz in 10²¹ V/m².", "No quadrupole coupling is given as a value, since the f shell may be partly filled, and this calculation can't be relied on for which of its orbitals are filled.", "No hyperfine field is given, since at Np it usually comes mostly from the 5f electrons' orbital moment, which needs spin–orbit coupling.", "The remaining notes are on the crystal's structure and ground state.", "The magnetic order is undecided, since the lowest states are too close to rank with confidence.", "The gap depends on the order: in r²SCAN+rVV10 and on the same k-points, another state, with opposed spins and no net moment, has a gap that is 0.39 eV wider."]}, "run_times": {"this_property": ["r²SCAN+rVV10 single point with electric field gradients (4 atoms, 2,048 k-points, spin-polarised, 800 eV cutoff): 97 s on 16 vCPUs (Intel Xeon)."]}}